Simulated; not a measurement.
{"material": "amorphous Al₀.₆Be₀.₄O₁.₁₁N₀.₁₂ on 4H-SiC", "family": "amorphous insulators on GaN and silicon carbide", "design": {"channel": "4H-SiC", "host": "Al", "guest": "Be", "share": 0.4, "nitrogen": 0.1}, "what": "one periodic stack of amorphous Al₀.₆Be₀.₄O₁.₁₁N₀.₁₂ and 4H-SiC(0001), with two interfaces", "formula": "Al34Be23C120H24N8O74Si120", "method": "Quenched from the melt with the learned potential PET-MAD, and partly relaxed in r²SCAN with the channel's inner planes held. The barriers use this stack's line-up, HSE06 edges for the channel, and dielectric-dependent PBE0 edges for the vibrating glass. The channel is two mirrored halves, whose backs are capped with hydrogen and face each other across a gap.", "check_against_measurements": {"summary": "Barriers for holes were compared with 18 photoemission values from three groups, mostly of simple oxides on GaN. A change of insulator within one group's values was 0.63 eV off, against 1.03 eV for predicting no change, but among the metal oxides alone it was hardly better than predicting no change. Barriers for electrons failed the same check (1.6 eV off, no better than no change), and oxynitrides, the interface's own dipole and the other properties are unchecked.", "properties": {"barrier for holes": {"bar": "missed, with an error in a change of 0.63 eV, where 0.5 was allowed and predicting no change gives 1.03", "least_change_taken_as_resolved": "0.65 eV"}}, "failed": {"barrier for electrons": "an error in a change of 1.63 eV, against a bar of 0.50 and 1.60 for predicting no change"}}, "known_limit": "Against 12 measured cases on GaN and SiC, ten of this method's conduction edges were within about 0.8 eV, as often high as low. MgO's was about 3 eV too low, and that of an oxide of Al and Ti 1.5 eV too high. So a change in the barrier for electrons between insulators was no better than predicting none.", "caveats": ["By our own rule, a cell is partly crystallised if its cations' strongest Bragg peak is over half a perfect crystal's. Glassy ones have 0.15 to 0.4 of it, and some lie between.", "The hybrid's gaps of these glasses can miss those of real films by about 2 eV either way. Silica's is 9.9 eV against a measured 8.9 (Afanas'ev and Stesmans, 2000), and MgO's barriers on GaN are 2.3 eV for holes and 0.1 for electrons, against a measured 1.2 and 2.8 (Supardan and colleagues, 2019)."], "against_photoemission": "This very pair wasn't compared. In the check's Al₂O₃ on 4H-SiC, the insulator's conduction edge over the channel's valence edge is 0.82 eV below one group's measured value, and the barrier for holes is 0.71 eV above one group's measured value. Nitrogen moves the valence edge, and this design may miss by another amount.", "quench_ps": 14.1, "partly_crystallised": false, "strongest_bragg_peak_of_the_cations": 0.349, "barriers_ev": {"electrons": 1.389, "holes": 2.33}, "r2scan_gap_at_one_k_point_ev": 2.1, "largest_force_left_ev_angstrom": 0.079, "structure_from_learned_potential": {"lattice_angstrom": [[9.228, 5.328, 0.0], [-9.228, 5.328, 0.0], [0.0, 0.0, 44.707]], "sites_fractional": [["Si", 0.9972, 0.4966, 0.6129], ["Si", 0.1626, 0.8393, 0.616], ["Si", 0.9945, 0.9979, 0.6139], ["Si", 0.1652, 0.3353, 0.6116], ["Si", 0.3318, 0.6699, 0.6142], ["Si", 0.327, 0.1679, 0.6122], ["Si", 0.4928, 0.4974, 0.6109], ["Si", 0.6611, 0.8311, 0.6137], ["Si", 0.498, 0.0098, 0.6138], ["Si", 0.6649, 0.3338, 0.6131], ["Si", 0.8274, 0.6663, 0.611], ["Si", 0.8351, 0.1724, 0.6135], ["C", 0.1643, 0.6707, 0.6018], ["C", 0.3274, 0.0011, 0.5993], ["C", 0.1603, 0.1652, 0.599], ["C", 0.3297, 0.5026, 0.5981], ["C", 0.4981, 0.8381, 0.6005], ["C", 0.4964, 0.3321, 0.5989], ["C", 0.6604, 0.6658, 0.5981], ["C", 0.8291, 0.9994, 0.6009], ["C", 0.6681, 0.1699, 0.5988], ["C", 0.8316, 0.5007, 0.5991], ["C", 0.9964, 0.8337, 0.5993], ["C", 0.0002, 0.3339, 0.5976], ["Si", 0.1665, 0.668, 0.5577], ["Si", 0.3319, 0.9998, 0.557], ["Si", 0.1651, 0.1659, 0.5565], ["Si", 0.3324, 0.5008, 0.5562], ["Si", 0.4999, 0.8344, 0.5573], ["Si", 0.4994, 0.3326, 0.5565], ["Si", 0.6653, 0.6667, 0.5561], ["Si", 0.8325, 0.9998, 0.5573], ["Si", 0.6671, 0.1673, 0.5568], ["Si", 0.8331, 0.4997, 0.5566], ["Si", 0.0002, 0.8337, 0.5568], ["Si", 1.0, 0.3333, 0.5561], ["C", 0.1667, 0.5, 0.5427], ["C", 0.3333, 0.8333, 0.5427], ["C", 0.1667, 1.0, 0.5427], ["C", 0.3333, 0.3333, 0.5427], ["C", 0.5, 0.6667, 0.5427], ["C", 0.5, 0.1667, 0.5427], ["C", 0.6667, 0.5, 0.5427], ["C", 0.8333, 0.8333, 0.5427], ["C", 0.6667, 1.0, 0.5427], ["C", 0.8333, 0.3333, 0.5427], ["C", 0.0, 0.6667, 0.5427], ["C", 0.0, 0.1667, 0.5427], ["Si", 0.1667, 0.5, 0.5003], ["Si", 0.3333, 0.8333, 0.5003], ["Si", 0.1667, 1.0, 0.5003], ["Si", 0.3333, 0.3333, 0.5003], ["Si", 0.5, 0.6667, 0.5003], ["Si", 0.5, 0.1667, 0.5003], ["Si", 0.6667, 0.5, 0.5003], ["Si", 0.8333, 0.8333, 0.5003], ["Si", 0.6667, 1.0, 0.5003], ["Si", 0.8333, 0.3333, 0.5003], ["Si", 0.0, 0.6667, 0.5003], ["Si", 0.0, 0.1667, 0.5003], ["C", 0.1667, 0.6667, 0.4862], ["C", 0.3333, 0.0, 0.4862], ["C", 0.1667, 0.1667, 0.4862], ["C", 0.3333, 0.5, 0.4862], ["C", 0.5, 0.8333, 0.4862], ["C", 0.5, 0.3333, 0.4862], ["C", 0.6667, 0.6667, 0.4862], ["C", 0.8333, 0.0, 0.4862], ["C", 0.6667, 0.1667, 0.4862], ["C", 0.8333, 0.5, 0.4862], ["C", 0.0, 0.8333, 0.4862], ["C", 0.0, 0.3333, 0.4862], ["Si", 0.1667, 0.6667, 0.444], ["Si", 0.3333, 0.0, 0.444], ["Si", 0.1667, 0.1667, 0.444], ["Si", 0.3333, 0.5, 0.444], ["Si", 0.5, 0.8333, 0.444], ["Si", 0.5, 0.3333, 0.444], ["Si", 0.6667, 0.6667, 0.444], ["Si", 0.8333, 0.0, 0.444], ["Si", 0.6667, 0.1667, 0.444], ["Si", 0.8333, 0.5, 0.444], ["Si", 0.0, 0.8333, 0.444], ["Si", 0.0, 0.3333, 0.444], ["C", 1.0, 0.5, 0.4301], ["C", 0.1667, 0.8333, 0.4301], ["C", 0.0, 0.0, 0.4301], ["C", 0.1667, 0.3333, 0.4301], ["C", 0.3333, 0.6667, 0.4301], ["C", 0.3333, 0.1667, 0.4301], ["C", 0.5, 0.5, 0.4301], ["C", 0.6667, 0.8333, 0.4301], ["C", 0.5, 1.0, 0.4301], ["C", 0.6667, 0.3333, 0.4301], ["C", 0.8333, 0.6667, 0.4301], ["C", 0.8333, 0.1667, 0.4301], ["Si", 1.0, 0.5, 0.3877], ["Si", 0.1667, 0.8333, 0.3877], ["Si", 0.0, 0.0, 0.3877], ["Si", 0.1667, 0.3333, 0.3877], ["Si", 0.3333, 0.6667, 0.3877], ["Si", 0.3333, 0.1667, 0.3877], ["Si", 0.5, 0.5, 0.3877], ["Si", 0.6667, 0.8333, 0.3877], ["Si", 0.5, 1.0, 0.3877], ["Si", 0.6667, 0.3333, 0.3877], ["Si", 0.8333, 0.6667, 0.3877], ["Si", 0.8333, 0.1667, 0.3877], ["C", 0.1667, 0.6667, 0.3736], ["C", 0.3333, 0.0, 0.3736], ["C", 0.1667, 0.1667, 0.3736], ["C", 0.3333, 0.5, 0.3736], ["C", 0.5, 0.8333, 0.3736], ["C", 0.5, 0.3333, 0.3736], ["C", 0.6667, 0.6667, 0.3736], ["C", 0.8333, 0.0, 0.3736], ["C", 0.6667, 0.1667, 0.3736], ["C", 0.8333, 0.5, 0.3736], ["C", 0.0, 0.8333, 0.3736], ["C", 0.0, 0.3333, 0.3736], ["H", 0.1667, 0.6667, 0.3497], ["H", 0.3333, 0.0, 0.3497], ["H", 0.1667, 0.1667, 0.3497], ["H", 0.3333, 0.5, 0.3497], ["H", 0.5, 0.8333, 0.3497], ["H", 0.5, 0.3333, 0.3497], ["H", 0.6667, 0.6667, 0.3497], ["H", 0.8333, 0.0, 0.3497], ["H", 0.6667, 0.1667, 0.3497], ["H", 0.8333, 0.5, 0.3497], ["H", 0.0, 0.8333, 0.3497], ["H", 0.0, 0.3333, 0.3497], ["Si", 0.0022, 0.5007, 0.9988], ["Si", 0.1699, 0.8423, 0.9983], ["Si", 0.0011, 0.9972, 0.0012], ["Si", 0.1717, 0.3374, 0.9982], ["Si", 0.3408, 0.6699, 0.9978], ["Si", 0.3406, 0.1682, 0.0015], ["Si", 0.4981, 0.4962, 0.9998], ["Si", 0.667, 0.8352, 0.0008], ["Si", 0.5017, 0.9977, 0.0003], ["Si", 0.6678, 0.3357, 0.0005], ["Si", 0.8358, 0.66, 0.9966], ["Si", 0.8421, 0.174, 0.9991], ["C", 0.1705, 0.6718, 0.0112], ["C", 0.337, 0.0007, 0.0146], ["C", 0.1695, 0.1669, 0.0126], ["C", 0.3352, 0.501, 0.0141], ["C", 0.5029, 0.835, 0.0149], ["C", 0.503, 0.335, 0.0152], ["C", 0.6692, 0.666, 0.0115], ["C", 0.8365, 0.003, 0.0139], ["C", 0.6702, 0.1679, 0.0124], ["C", 0.835, 0.4991, 0.0142], ["C", 0.9992, 0.8298, 0.0131], ["C", 0.0055, 0.3361, 0.0136], ["Si", 0.1674, 0.6678, 0.055], ["Si", 0.3336, 0.9994, 0.0566], ["Si", 0.1672, 0.1672, 0.0559], ["Si", 0.3334, 0.5003, 0.056], ["Si", 0.5, 0.8332, 0.0565], ["Si", 0.5006, 0.334, 0.0569], ["Si", 0.6672, 0.6662, 0.0554], ["Si", 0.8338, 0.0009, 0.0564], ["Si", 0.6676, 0.167, 0.0559], ["Si", 0.8337, 0.5002, 0.0561], ["Si", 0.9995, 0.8317, 0.0559], ["Si", 0.0011, 0.334, 0.056], ["C", 0.1667, 0.5, 0.0703], ["C", 0.3333, 0.8333, 0.0703], ["C", 0.1667, 1.0, 0.0703], ["C", 0.3333, 0.3333, 0.0703], ["C", 0.5, 0.6667, 0.0703], ["C", 0.5, 0.1667, 0.0703], ["C", 0.6667, 0.5, 0.0703], ["C", 0.8333, 0.8333, 0.0703], ["C", 0.6667, 1.0, 0.0703], ["C", 0.8333, 0.3333, 0.0703], ["C", 0.0, 0.6667, 0.0703], ["C", 0.0, 0.1667, 0.0703], ["Si", 0.1667, 0.5, 0.1126], ["Si", 0.3333, 0.8333, 0.1126], ["Si", 0.1667, 1.0, 0.1126], ["Si", 0.3333, 0.3333, 0.1126], ["Si", 0.5, 0.6667, 0.1126], ["Si", 0.5, 0.1667, 0.1126], ["Si", 0.6667, 0.5, 0.1126], ["Si", 0.8333, 0.8333, 0.1126], ["Si", 0.6667, 1.0, 0.1126], ["Si", 0.8333, 0.3333, 0.1126], ["Si", 0.0, 0.6667, 0.1126], ["Si", 0.0, 0.1667, 0.1126], ["C", 0.1667, 0.6667, 0.1267], ["C", 0.3333, 0.0, 0.1267], ["C", 0.1667, 0.1667, 0.1267], ["C", 0.3333, 0.5, 0.1267], ["C", 0.5, 0.8333, 0.1267], ["C", 0.5, 0.3333, 0.1267], ["C", 0.6667, 0.6667, 0.1267], ["C", 0.8333, 0.0, 0.1267], ["C", 0.6667, 0.1667, 0.1267], ["C", 0.8333, 0.5, 0.1267], ["C", 0.0, 0.8333, 0.1267], ["C", 0.0, 0.3333, 0.1267], ["Si", 0.1667, 0.6667, 0.169], ["Si", 0.3333, 0.0, 0.169], ["Si", 0.1667, 0.1667, 0.169], ["Si", 0.3333, 0.5, 0.169], ["Si", 0.5, 0.8333, 0.169], ["Si", 0.5, 0.3333, 0.169], ["Si", 0.6667, 0.6667, 0.169], ["Si", 0.8333, 0.0, 0.169], ["Si", 0.6667, 0.1667, 0.169], ["Si", 0.8333, 0.5, 0.169], ["Si", 0.0, 0.8333, 0.169], ["Si", 0.0, 0.3333, 0.169], ["C", 1.0, 0.5, 0.1829], ["C", 0.1667, 0.8333, 0.1829], ["C", 0.0, 0.0, 0.1829], ["C", 0.1667, 0.3333, 0.1829], ["C", 0.3333, 0.6667, 0.1829], ["C", 0.3333, 0.1667, 0.1829], ["C", 0.5, 0.5, 0.1829], ["C", 0.6667, 0.8333, 0.1829], ["C", 0.5, 1.0, 0.1829], ["C", 0.6667, 0.3333, 0.1829], ["C", 0.8333, 0.6667, 0.1829], ["C", 0.8333, 0.1667, 0.1829], ["Si", 1.0, 0.5, 0.2253], ["Si", 0.1667, 0.8333, 0.2253], ["Si", 0.0, 0.0, 0.2253], ["Si", 0.1667, 0.3333, 0.2253], ["Si", 0.3333, 0.6667, 0.2253], ["Si", 0.3333, 0.1667, 0.2253], ["Si", 0.5, 0.5, 0.2253], ["Si", 0.6667, 0.8333, 0.2253], ["Si", 0.5, 1.0, 0.2253], ["Si", 0.6667, 0.3333, 0.2253], ["Si", 0.8333, 0.6667, 0.2253], ["Si", 0.8333, 0.1667, 0.2253], ["C", 0.1667, 0.6667, 0.2394], ["C", 0.3333, 0.0, 0.2394], ["C", 0.1667, 0.1667, 0.2394], ["C", 0.3333, 0.5, 0.2394], ["C", 0.5, 0.8333, 0.2394], ["C", 0.5, 0.3333, 0.2394], ["C", 0.6667, 0.6667, 0.2394], ["C", 0.8333, 0.0, 0.2394], ["C", 0.6667, 0.1667, 0.2394], ["C", 0.8333, 0.5, 0.2394], ["C", 0.0, 0.8333, 0.2394], ["C", 0.0, 0.3333, 0.2394], ["H", 0.1667, 0.6667, 0.2633], ["H", 0.3333, 0.0, 0.2633], ["H", 0.1667, 0.1667, 0.2633], ["H", 0.3333, 0.5, 0.2633], ["H", 0.5, 0.8333, 0.2633], ["H", 0.5, 0.3333, 0.2633], ["H", 0.6667, 0.6667, 0.2633], ["H", 0.8333, 0.0, 0.2633], ["H", 0.6667, 0.1667, 0.2633], ["H", 0.8333, 0.5, 0.2633], ["H", 0.0, 0.8333, 0.2633], ["H", 0.0, 0.3333, 0.2633], ["N", 0.024, 0.0785, 0.8584], ["O", 0.2817, 0.6812, 0.8689], ["Al", 0.8377, 0.0004, 0.9487], ["O", 0.0328, 0.2491, 0.8018], ["Be", 0.5723, 0.1242, 0.7791], ["Al", 0.6357, 0.6606, 0.8436], ["O", 0.3787, 0.5019, 0.9076], ["Be", 0.3216, 0.3426, 0.6642], ["O", 0.3077, 0.2568, 0.8723], ["O", 0.8419, 0.6367, 0.9603], ["Al", 0.1017, 0.8067, 0.6962], ["Al", 0.9175, 0.6168, 0.8273], ["Al", 0.3597, 0.1884, 0.782], ["O", 0.4982, 0.8956, 0.6967], ["O", 0.546, 0.8568, 0.914], ["Al", 0.5485, 0.0687, 0.7119], ["O", 0.2862, 0.0218, 0.8613], ["Be", 0.9979, 0.0366, 0.8941], ["Be", 0.502, 0.5324, 0.7108], ["Al", 0.6291, 0.1128, 0.8444], ["N", 0.6194, 0.2777, 0.8535], ["Al", 0.3675, 0.7228, 0.8189], ["O", 0.6629, 0.7358, 0.8831], ["Al", 0.5009, 0.3206, 0.8784], ["Al", 0.8325, 0.4721, 0.9435], ["Al", 0.9323, 0.1516, 0.8354], ["O", 0.4688, 0.1661, 0.6979], ["Be", 0.5107, 0.8313, 0.9485], ["N", 0.6622, 0.3345, 0.6519], ["O", 0.3542, 0.6694, 0.6507], ["O", 0.1538, 0.67, 0.6931], ["O", 0.6513, 0.555, 0.7008], ["Be", 0.0829, 0.9433, 0.9433], ["Al", 0.0285, 0.1961, 0.7638], ["O", 0.9807, 0.4823, 0.9631], ["O", 0.1596, 0.8702, 0.6528], ["O", 0.5536, 0.7621, 0.8287], ["O", 0.3043, 0.2024, 0.7441], ["Al", 0.67, 0.4814, 0.7794], ["O", 0.6558, 0.8016, 0.6513], ["O", 0.8268, 0.9778, 0.8168], ["O", 0.4773, 0.4649, 0.9628], ["O", 0.039, 0.524, 0.7452], ["Al", 0.2053, 0.5354, 0.7572], ["O", 0.2792, 0.2445, 0.8106], ["O", 0.5145, 0.0214, 0.75], ["Be", 0.1752, 0.8731, 0.8027], ["Be", 0.3445, 0.935, 0.847], ["Al", 0.34, 0.716, 0.6964], ["O", 0.4703, 0.8057, 0.7836], ["Be", 0.0343, 0.3426, 0.6625], ["Be", 0.6048, 0.8357, 0.6919], ["O", 0.4271, 0.1707, 0.9139], ["Be", 0.347, 0.1946, 0.7087], ["Al", 0.2198, 0.3767, 0.8132], ["Al", 0.2442, 0.3693, 0.8843], ["O", 0.35, 0.3474, 0.6986], ["Al", 0.9353, 0.9115, 0.8342], ["O", 0.5321, 0.4916, 0.8597], ["Be", 0.5538, 0.5637, 0.8938], ["O", 0.4717, 0.4909, 0.648], ["N", 0.5547, 0.2714, 0.7857], ["O", 0.2595, 0.9977, 0.7768], ["O", 0.8334, 0.7217, 0.8382], ["Al", 0.9936, 0.6513, 0.7597], ["O", 0.9928, 0.9822, 0.6516], ["O", 0.9902, 0.3535, 0.6964], ["O", 0.8544, 0.4951, 0.6957], ["O", 0.865, 0.1378, 0.744], ["O", 0.3058, 0.9014, 0.9108], ["Be", 0.508, 0.1801, 0.664], ["O", 0.9893, 0.464, 0.6486], ["O", 0.4886, 0.9802, 0.9631], ["O", 0.1696, 0.3546, 0.7472], ["O", 0.1718, 0.3374, 0.6493], ["O", 0.9836, 0.9819, 0.9636], ["O", 0.1862, 0.3534, 0.9618], ["O", 0.5974, 0.5781, 0.7978], ["O", 0.9637, 0.5206, 0.8556], ["O", 0.0371, 0.7033, 0.7969], ["Al", 0.403, 0.8337, 0.8915], ["O", 0.0097, 0.022, 0.7525], ["O", 0.1797, 0.8938, 0.962], ["Al", 0.5041, 0.3254, 0.9412], ["O", 0.5885, 0.444, 0.9101], ["O", 0.9161, 0.7622, 0.6981], ["O", 0.1104, 0.9973, 0.9108], ["N", 0.2953, 0.5506, 0.7942], ["O", 0.8095, 0.6657, 0.6478], ["O", 0.8058, 0.5837, 0.7515], ["O", 0.6721, 0.8619, 0.9638], ["Al", 0.6525, 0.9059, 0.7998], ["Be", 0.1703, 0.0232, 0.6647], ["Al", 0.4972, 0.6359, 0.7757], ["O", 0.6339, 0.0689, 0.8054], ["O", 0.4799, 0.6576, 0.6945], ["Be", 0.484, 0.6404, 0.66], ["O", 0.3291, 0.7014, 0.7374], ["O", 0.6914, 0.834, 0.7651], ["O", 0.6614, 0.3454, 0.9631], ["Be", 0.8029, 0.6083, 0.7168], ["N", 0.8556, 0.0394, 0.9095], ["Be", 0.312, 0.3571, 0.7349], ["Al", 0.3661, 0.0178, 0.9427], ["O", 0.3692, 0.1707, 0.9651], ["O", 0.1001, 0.9488, 0.8198], ["O", 0.1857, 0.0142, 0.7006], ["Be", 0.6377, 0.3323, 0.8191], ["Be", 0.2662, 0.0191, 0.896], ["Be", 0.8698, 0.2266, 0.7168], ["O", 0.2894, 0.8377, 0.8199], ["Al", 0.8172, 0.3246, 0.6732], ["Al", 0.8369, 0.8309, 0.6726], ["Al", 0.3417, 0.5071, 0.9461], ["Al", 0.1593, 0.9948, 0.7439], ["Be", 0.6896, 0.8753, 0.8995], ["O", 0.1827, 0.4115, 0.8497], ["O", 0.4557, 0.5097, 0.7448], ["O", 0.7273, 0.1899, 0.7021], ["Be", 0.429, 0.8503, 0.7548], ["O", 0.0863, 0.3721, 0.8999], ["O", 0.8609, 0.1994, 0.6498], ["O", 0.4945, 0.044, 0.6486], ["O", 0.3121, 0.1776, 0.6498], ["O", 0.0989, 0.8067, 0.7376], ["Al", 0.9119, 0.2498, 0.9195], ["O", 0.4907, 0.9563, 0.8606], ["O", 0.8206, 0.2062, 0.8534], ["Be", 0.0179, 0.5166, 0.7074], ["N", 0.829, 0.3619, 0.9111], ["O", 0.777, 0.4712, 0.8091], ["O", 0.8581, 0.1693, 0.9615], ["Al", 0.2046, 0.1134, 0.8443], ["Al", 0.1188, 0.5154, 0.8711], ["Al", 0.8032, 0.3556, 0.8717], ["O", 0.7664, 0.8981, 0.7022], ["Al", 0.7229, 0.5072, 0.6712], ["Al", 0.8226, 0.9486, 0.74], ["N", 0.3732, 0.6779, 0.9607]]}, "structure_after_r2scan": {"lattice_angstrom": [[9.228, 5.328, 0.0], [-9.228, 5.328, 0.0], [0.0, 0.0, 44.707]], "sites_fractional": [["Si", 0.9966, 0.4943, 0.6132], ["Si", 0.1621, 0.8366, 0.6159], ["Si", 0.9942, 0.9959, 0.6141], ["Si", 0.1648, 0.3333, 0.6118], ["Si", 0.3316, 0.6679, 0.6145], ["Si", 0.3265, 0.1654, 0.6123], ["Si", 0.4925, 0.4953, 0.6111], ["Si", 0.6612, 0.8291, 0.6138], ["Si", 0.4976, 0.007, 0.614], ["Si", 0.6644, 0.3314, 0.6134], ["Si", 0.8272, 0.6641, 0.6112], ["Si", 0.8344, 0.1698, 0.6136], ["C", 0.1638, 0.6682, 0.602], ["C", 0.3274, 0.999, 0.5993], ["C", 0.1601, 0.1636, 0.5991], ["C", 0.3295, 0.5011, 0.5982], ["C", 0.4978, 0.836, 0.6007], ["C", 0.4961, 0.3303, 0.599], ["C", 0.6605, 0.664, 0.5982], ["C", 0.829, 0.9978, 0.6009], ["C", 0.6674, 0.1676, 0.5989], ["C", 0.8314, 0.499, 0.5991], ["C", 0.9959, 0.8317, 0.5994], ["C", 0.9998, 0.3321, 0.5976], ["Si", 0.1664, 0.6674, 0.5578], ["Si", 0.3319, 0.9994, 0.5571], ["Si", 0.165, 0.1655, 0.5566], ["Si", 0.3324, 0.5005, 0.5564], ["Si", 0.4999, 0.8341, 0.5575], ["Si", 0.4994, 0.3323, 0.5566], ["Si", 0.6652, 0.6662, 0.5563], ["Si", 0.8324, 0.9995, 0.5573], ["Si", 0.6671, 0.1669, 0.5569], ["Si", 0.8331, 0.4994, 0.5567], ["Si", 1.0, 0.8333, 0.5569], ["Si", 0.0, 0.333, 0.5562], ["C", 0.1667, 0.5, 0.5427], ["C", 0.3333, 0.8333, 0.5427], ["C", 0.1667, 1.0, 0.5427], ["C", 0.3333, 0.3333, 0.5427], ["C", 0.5, 0.6667, 0.5427], ["C", 0.5, 0.1667, 0.5427], ["C", 0.6667, 0.5, 0.5427], ["C", 0.8333, 0.8333, 0.5427], ["C", 0.6667, 1.0, 0.5427], ["C", 0.8333, 0.3333, 0.5427], ["C", 0.0, 0.6667, 0.5427], ["C", 0.0, 0.1667, 0.5427], ["Si", 0.1667, 0.5, 0.5003], ["Si", 0.3333, 0.8333, 0.5003], ["Si", 0.1667, 1.0, 0.5003], ["Si", 0.3333, 0.3333, 0.5003], ["Si", 0.5, 0.6667, 0.5003], ["Si", 0.5, 0.1667, 0.5003], ["Si", 0.6667, 0.5, 0.5003], ["Si", 0.8333, 0.8333, 0.5003], ["Si", 0.6667, 1.0, 0.5003], ["Si", 0.8333, 0.3333, 0.5003], ["Si", 0.0, 0.6667, 0.5003], ["Si", 0.0, 0.1667, 0.5003], ["C", 0.1667, 0.6667, 0.4862], ["C", 0.3333, 0.0, 0.4862], ["C", 0.1667, 0.1667, 0.4862], ["C", 0.3333, 0.5, 0.4862], ["C", 0.5, 0.8333, 0.4862], ["C", 0.5, 0.3333, 0.4862], ["C", 0.6667, 0.6667, 0.4862], ["C", 0.8333, 0.0, 0.4862], ["C", 0.6667, 0.1667, 0.4862], ["C", 0.8333, 0.5, 0.4862], ["C", 0.0, 0.8333, 0.4862], ["C", 0.0, 0.3333, 0.4862], ["Si", 0.1667, 0.6667, 0.444], ["Si", 0.3333, 0.0, 0.444], ["Si", 0.1667, 0.1667, 0.444], ["Si", 0.3333, 0.5, 0.444], ["Si", 0.5, 0.8333, 0.444], ["Si", 0.5, 0.3333, 0.444], ["Si", 0.6667, 0.6667, 0.444], ["Si", 0.8333, 0.0, 0.444], ["Si", 0.6667, 0.1667, 0.444], ["Si", 0.8333, 0.5, 0.444], ["Si", 0.0, 0.8333, 0.444], ["Si", 0.0, 0.3333, 0.444], ["C", 1.0, 0.5, 0.4301], ["C", 0.1667, 0.8333, 0.4301], ["C", 0.0, 0.0, 0.4301], ["C", 0.1667, 0.3333, 0.4301], ["C", 0.3333, 0.6667, 0.4301], ["C", 0.3333, 0.1667, 0.4301], ["C", 0.5, 0.5, 0.4301], ["C", 0.6667, 0.8333, 0.4301], ["C", 0.5, 1.0, 0.4301], ["C", 0.6667, 0.3333, 0.4301], ["C", 0.8333, 0.6667, 0.4301], ["C", 0.8333, 0.1667, 0.4301], ["Si", 1.0, 0.5, 0.3877], ["Si", 0.1667, 0.8333, 0.3877], ["Si", 0.0, 0.0, 0.3877], ["Si", 0.1667, 0.3333, 0.3877], ["Si", 0.3333, 0.6667, 0.3877], ["Si", 0.3333, 0.1667, 0.3877], ["Si", 0.5, 0.5, 0.3877], ["Si", 0.6667, 0.8333, 0.3877], ["Si", 0.5, 1.0, 0.3877], ["Si", 0.6667, 0.3333, 0.3877], ["Si", 0.8333, 0.6667, 0.3877], ["Si", 0.8333, 0.1667, 0.3877], ["C", 0.1667, 0.6667, 0.3736], ["C", 0.3333, 0.0, 0.3736], ["C", 0.1667, 0.1667, 0.3736], ["C", 0.3333, 0.5, 0.3736], ["C", 0.5, 0.8333, 0.3736], ["C", 0.5, 0.3333, 0.3736], ["C", 0.6667, 0.6667, 0.3736], ["C", 0.8333, 0.0, 0.3736], ["C", 0.6667, 0.1667, 0.3736], ["C", 0.8333, 0.5, 0.3736], ["C", 0.0, 0.8333, 0.3736], ["C", 0.0, 0.3333, 0.3736], ["H", 0.1667, 0.6667, 0.3497], ["H", 0.3333, 0.0, 0.3497], ["H", 0.1667, 0.1667, 0.3497], ["H", 0.3333, 0.5, 0.3497], ["H", 0.5, 0.8333, 0.3497], ["H", 0.5, 0.3333, 0.3497], ["H", 0.6667, 0.6667, 0.3497], ["H", 0.8333, 0.0, 0.3497], ["H", 0.6667, 0.1667, 0.3497], ["H", 0.8333, 0.5, 0.3497], ["H", 0.0, 0.8333, 0.3497], ["H", 0.0, 0.3333, 0.3497], ["Si", 0.0028, 0.5002, 0.9992], ["Si", 0.1704, 0.8421, 0.9987], ["Si", 0.0009, 0.9961, 0.0014], ["Si", 0.172, 0.3369, 0.9986], ["Si", 0.3403, 0.6687, 0.998], ["Si", 0.3405, 0.1681, 0.0013], ["Si", 0.4992, 0.4964, 0.0003], ["Si", 0.6667, 0.834, 0.0013], ["Si", 0.5012, 0.9976, 0.0003], ["Si", 0.6699, 0.3361, 0.001], ["Si", 0.8379, 0.6605, 0.9969], ["Si", 0.8423, 0.1728, 0.9992], ["C", 0.1707, 0.6713, 0.0115], ["C", 0.3374, 0.001, 0.0148], ["C", 0.1693, 0.1662, 0.0127], ["C", 0.3358, 0.5005, 0.0144], ["C", 0.5025, 0.8346, 0.015], ["C", 0.5037, 0.3346, 0.0152], ["C", 0.6702, 0.6658, 0.0117], ["C", 0.8365, 0.0022, 0.0141], ["C", 0.6707, 0.1674, 0.0124], ["C", 0.8363, 0.4994, 0.0146], ["C", 0.9998, 0.8299, 0.0136], ["C", 0.0056, 0.3354, 0.0138], ["Si", 0.1674, 0.6678, 0.055], ["Si", 0.3338, 0.9996, 0.0565], ["Si", 0.1672, 0.1669, 0.0558], ["Si", 0.3334, 0.5002, 0.0561], ["Si", 0.4997, 0.8331, 0.0565], ["Si", 0.5006, 0.3338, 0.0568], ["Si", 0.6674, 0.6661, 0.0554], ["Si", 0.8339, 0.0008, 0.0564], ["Si", 0.6677, 0.1668, 0.0558], ["Si", 0.8339, 0.5003, 0.0562], ["Si", 0.9995, 0.8315, 0.0559], ["Si", 0.0011, 0.3338, 0.0559], ["C", 0.1667, 0.5, 0.0703], ["C", 0.3333, 0.8333, 0.0703], ["C", 0.1667, 1.0, 0.0703], ["C", 0.3333, 0.3333, 0.0703], ["C", 0.5, 0.6667, 0.0703], ["C", 0.5, 0.1667, 0.0703], ["C", 0.6667, 0.5, 0.0703], ["C", 0.8333, 0.8333, 0.0703], ["C", 0.6667, 1.0, 0.0703], ["C", 0.8333, 0.3333, 0.0703], ["C", 0.0, 0.6667, 0.0703], ["C", 0.0, 0.1667, 0.0703], ["Si", 0.1667, 0.5, 0.1126], ["Si", 0.3333, 0.8333, 0.1126], ["Si", 0.1667, 1.0, 0.1126], ["Si", 0.3333, 0.3333, 0.1126], ["Si", 0.5, 0.6667, 0.1126], ["Si", 0.5, 0.1667, 0.1126], ["Si", 0.6667, 0.5, 0.1126], ["Si", 0.8333, 0.8333, 0.1126], ["Si", 0.6667, 1.0, 0.1126], ["Si", 0.8333, 0.3333, 0.1126], ["Si", 0.0, 0.6667, 0.1126], ["Si", 0.0, 0.1667, 0.1126], ["C", 0.1667, 0.6667, 0.1267], ["C", 0.3333, 0.0, 0.1267], ["C", 0.1667, 0.1667, 0.1267], ["C", 0.3333, 0.5, 0.1267], ["C", 0.5, 0.8333, 0.1267], ["C", 0.5, 0.3333, 0.1267], ["C", 0.6667, 0.6667, 0.1267], ["C", 0.8333, 0.0, 0.1267], ["C", 0.6667, 0.1667, 0.1267], ["C", 0.8333, 0.5, 0.1267], ["C", 0.0, 0.8333, 0.1267], ["C", 0.0, 0.3333, 0.1267], ["Si", 0.1667, 0.6667, 0.169], ["Si", 0.3333, 0.0, 0.169], ["Si", 0.1667, 0.1667, 0.169], ["Si", 0.3333, 0.5, 0.169], ["Si", 0.5, 0.8333, 0.169], ["Si", 0.5, 0.3333, 0.169], ["Si", 0.6667, 0.6667, 0.169], ["Si", 0.8333, 0.0, 0.169], ["Si", 0.6667, 0.1667, 0.169], ["Si", 0.8333, 0.5, 0.169], ["Si", 0.0, 0.8333, 0.169], ["Si", 0.0, 0.3333, 0.169], ["C", 1.0, 0.5, 0.1829], ["C", 0.1667, 0.8333, 0.1829], ["C", 0.0, 0.0, 0.1829], ["C", 0.1667, 0.3333, 0.1829], ["C", 0.3333, 0.6667, 0.1829], ["C", 0.3333, 0.1667, 0.1829], ["C", 0.5, 0.5, 0.1829], ["C", 0.6667, 0.8333, 0.1829], ["C", 0.5, 1.0, 0.1829], ["C", 0.6667, 0.3333, 0.1829], ["C", 0.8333, 0.6667, 0.1829], ["C", 0.8333, 0.1667, 0.1829], ["Si", 1.0, 0.5, 0.2253], ["Si", 0.1667, 0.8333, 0.2253], ["Si", 0.0, 0.0, 0.2253], ["Si", 0.1667, 0.3333, 0.2253], ["Si", 0.3333, 0.6667, 0.2253], ["Si", 0.3333, 0.1667, 0.2253], ["Si", 0.5, 0.5, 0.2253], ["Si", 0.6667, 0.8333, 0.2253], ["Si", 0.5, 1.0, 0.2253], ["Si", 0.6667, 0.3333, 0.2253], ["Si", 0.8333, 0.6667, 0.2253], ["Si", 0.8333, 0.1667, 0.2253], ["C", 0.1667, 0.6667, 0.2394], ["C", 0.3333, 0.0, 0.2394], ["C", 0.1667, 0.1667, 0.2394], ["C", 0.3333, 0.5, 0.2394], ["C", 0.5, 0.8333, 0.2394], ["C", 0.5, 0.3333, 0.2394], ["C", 0.6667, 0.6667, 0.2394], ["C", 0.8333, 0.0, 0.2394], ["C", 0.6667, 0.1667, 0.2394], ["C", 0.8333, 0.5, 0.2394], ["C", 0.0, 0.8333, 0.2394], ["C", 0.0, 0.3333, 0.2394], ["H", 0.1667, 0.6667, 0.2633], ["H", 0.3333, 0.0, 0.2633], ["H", 0.1667, 0.1667, 0.2633], ["H", 0.3333, 0.5, 0.2633], ["H", 0.5, 0.8333, 0.2633], ["H", 0.5, 0.3333, 0.2633], ["H", 0.6667, 0.6667, 0.2633], ["H", 0.8333, 0.0, 0.2633], ["H", 0.6667, 0.1667, 0.2633], ["H", 0.8333, 0.5, 0.2633], ["H", 0.0, 0.8333, 0.2633], ["H", 0.0, 0.3333, 0.2633], ["N", 0.0165, 0.0627, 0.8584], ["O", 0.2578, 0.6729, 0.8759], ["Al", 0.8343, 0.9948, 0.9489], ["O", 0.0317, 0.2404, 0.8025], ["Be", 0.5661, 0.1117, 0.7796], ["Al", 0.6309, 0.6486, 0.8434], ["O", 0.3805, 0.4948, 0.9081], ["Be", 0.3193, 0.3358, 0.6641], ["O", 0.3041, 0.2402, 0.8739], ["O", 0.8486, 0.6399, 0.9606], ["Al", 0.0985, 0.7999, 0.6962], ["Al", 0.9142, 0.6043, 0.8274], ["Al", 0.3566, 0.1785, 0.7827], ["O", 0.4975, 0.8896, 0.6971], ["O", 0.5436, 0.8512, 0.9149], ["Al", 0.549, 0.0635, 0.7121], ["O", 0.2582, 0.9845, 0.8626], ["Be", 0.9834, 0.0175, 0.8938], ["Be", 0.4999, 0.525, 0.7105], ["Al", 0.62, 0.0969, 0.8454], ["N", 0.6128, 0.2638, 0.8544], ["Al", 0.3665, 0.7122, 0.8149], ["O", 0.6594, 0.7307, 0.8824], ["Al", 0.5007, 0.3094, 0.8811], ["Al", 0.8375, 0.4725, 0.9432], ["Al", 0.9264, 0.1383, 0.8357], ["O", 0.4682, 0.1599, 0.6982], ["Be", 0.5091, 0.8285, 0.9493], ["N", 0.6618, 0.3302, 0.6522], ["O", 0.354, 0.6663, 0.6511], ["O", 0.1515, 0.6645, 0.6927], ["O", 0.6488, 0.5453, 0.7011], ["Be", 0.0677, 0.9206, 0.9445], ["Al", 0.0265, 0.1872, 0.7644], ["O", 0.9826, 0.4818, 0.9636], ["O", 0.1582, 0.8658, 0.6527], ["O", 0.5471, 0.7481, 0.8273], ["O", 0.3029, 0.1937, 0.7444], ["Al", 0.6678, 0.4667, 0.7797], ["O", 0.6563, 0.7986, 0.6514], ["O", 0.8225, 0.9671, 0.8163], ["O", 0.4799, 0.4664, 0.9633], ["O", 0.0377, 0.5154, 0.745], ["Al", 0.2045, 0.525, 0.7562], ["O", 0.2773, 0.234, 0.8118], ["O", 0.5129, 0.0129, 0.7499], ["Be", 0.1715, 0.8617, 0.8026], ["Be", 0.3299, 0.9068, 0.8484], ["Al", 0.3378, 0.71, 0.6954], ["O", 0.4709, 0.7967, 0.7815], ["Be", 0.0316, 0.3368, 0.6624], ["Be", 0.6037, 0.8298, 0.6925], ["O", 0.4574, 0.1844, 0.9155], ["Be", 0.3445, 0.1861, 0.7087], ["Al", 0.2195, 0.3685, 0.8139], ["Al", 0.2504, 0.3642, 0.884], ["O", 0.3459, 0.3379, 0.6985], ["Al", 0.9314, 0.8995, 0.8331], ["O", 0.5279, 0.4809, 0.8605], ["Be", 0.556, 0.5596, 0.8938], ["O", 0.4709, 0.4871, 0.6482], ["N", 0.5517, 0.2594, 0.7863], ["O", 0.2588, 0.9876, 0.7769], ["O", 0.8296, 0.7099, 0.838], ["Al", 0.9921, 0.6421, 0.7597], ["O", 0.9923, 0.9794, 0.6518], ["O", 0.9893, 0.3472, 0.6964], ["O", 0.8538, 0.4893, 0.696], ["O", 0.8631, 0.1291, 0.7443], ["O", 0.3009, 0.8972, 0.913], ["Be", 0.5099, 0.1755, 0.6644], ["O", 0.9861, 0.4591, 0.6488], ["O", 0.4868, 0.9797, 0.9632], ["O", 0.1655, 0.3429, 0.7467], ["O", 0.1705, 0.3343, 0.6494], ["O", 0.9793, 0.9757, 0.964], ["O", 0.1874, 0.3521, 0.9623], ["O", 0.5938, 0.5631, 0.7976], ["O", 0.9585, 0.5068, 0.8553], ["O", 0.0338, 0.6917, 0.7969], ["Al", 0.395, 0.8236, 0.8941], ["O", 0.0088, 0.0137, 0.753], ["O", 0.178, 0.8931, 0.9629], ["Al", 0.515, 0.3337, 0.9421], ["O", 0.5999, 0.4513, 0.9108], ["O", 0.9129, 0.7555, 0.6982], ["O", 0.0809, 0.9574, 0.9107], ["N", 0.2944, 0.5387, 0.7929], ["O", 0.809, 0.6618, 0.648], ["O", 0.8038, 0.5723, 0.7518], ["O", 0.6698, 0.8597, 0.9645], ["Al", 0.6496, 0.8958, 0.7993], ["Be", 0.1695, 0.018, 0.6648], ["Al", 0.4995, 0.6253, 0.7751], ["O", 0.6241, 0.0536, 0.8062], ["O", 0.4801, 0.652, 0.6945], ["Be", 0.484, 0.6363, 0.66], ["O", 0.3254, 0.6915, 0.7363], ["O", 0.6918, 0.8208, 0.7651], ["O", 0.668, 0.3499, 0.9637], ["Be", 0.7999, 0.5998, 0.7173], ["N", 0.849, 0.0306, 0.9096], ["Be", 0.3087, 0.3469, 0.7348], ["Al", 0.3746, 0.0305, 0.9416], ["O", 0.3708, 0.174, 0.965], ["O", 0.0972, 0.9388, 0.8191], ["O", 0.1843, 0.0076, 0.7007], ["Be", 0.6328, 0.3202, 0.8201], ["Be", 0.2083, 0.9473, 0.8951], ["Be", 0.8698, 0.2203, 0.7172], ["O", 0.2849, 0.8203, 0.8198], ["Al", 0.8164, 0.3196, 0.6734], ["Al", 0.8368, 0.8273, 0.6727], ["Al", 0.3418, 0.5045, 0.9463], ["Al", 0.1583, 0.9866, 0.7443], ["Be", 0.685, 0.8691, 0.8996], ["O", 0.1923, 0.4147, 0.8502], ["O", 0.451, 0.5009, 0.7441], ["O", 0.7275, 0.1853, 0.7025], ["Be", 0.4277, 0.841, 0.7531], ["O", 0.0859, 0.3534, 0.8998], ["O", 0.8595, 0.195, 0.6499], ["O", 0.4944, 0.039, 0.6489], ["O", 0.3099, 0.1731, 0.6499], ["O", 0.0959, 0.7984, 0.7376], ["Al", 0.9122, 0.2418, 0.9194], ["O", 0.4804, 0.9409, 0.862], ["O", 0.8132, 0.1907, 0.8539], ["Be", 0.0169, 0.5106, 0.7074], ["N", 0.8373, 0.3606, 0.9111], ["O", 0.7733, 0.4577, 0.8097], ["O", 0.8598, 0.1659, 0.9617], ["Al", 0.1995, 0.0987, 0.8456], ["Al", 0.1103, 0.5017, 0.8731], ["Al", 0.7986, 0.3443, 0.8719], ["O", 0.7649, 0.8914, 0.7026], ["Al", 0.724, 0.5033, 0.6713], ["Al", 0.8223, 0.9399, 0.7403], ["N", 0.3732, 0.6748, 0.9611]]}, "definitions": "The barrier for holes is the channel's valence edge less the insulator's, and that for electrons is the insulator's conduction edge less the channel's. By our own rule, the glass's valence edge passes over one filled level for every 20 anions, which in oxides usually puts it 0.2 to 0.7 eV under the highest, and with nitrogen can put it further. Its conduction edge passes over up to as many empty levels that are spread over fewer than ten atoms.", "run_times": ["r²SCAN and HSE06 on the channel's crystal (8 atoms): 8 s on 16 vCPUs (Intel Xeon).", "melt, quench and vibrations of the glass with PET-MAD, 6 runs (134 atoms): 3,129 to 3,821 s each on 4 vCPUs (AMD EPYC).", "r²SCAN relaxation of the glass in the DFT code, 6 runs (134 atoms): 123 to 584 s each on 16 vCPUs (Intel Xeon).", "levels of the glass in the DFT code, once with HSE06 and twice with dielectric-dependent PBE0, 6 runs (134 atoms): 179 to 458 s each on 16 vCPUs (Intel Xeon).", "melt and quench of the insulator on the channel with PET-MAD, 10 runs (307 atoms): 661 to 3,464 s each on 16 vCPUs (AMD EPYC, Intel Xeon).", "r²SCAN relaxation of the stack in the DFT code, 10 runs (403 atoms): 183 to 529 s each on 16 vCPUs (Intel Xeon)."]}